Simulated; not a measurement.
{"formula": "La2AlGe2", "space_group": "C2/c", "property": "orbital make-up of the electronic states", "method": {"name": "r²SCAN, with Löwdin's projections of the states", "program": "our DFT code", "known_error": "In our tests on 61 crystals, our DFT code and VASP agreed within 0.05 eV on a centre and 1 point on a share nine times in ten, but another choice of orbitals often changes a share by 10 to 60% of itself, and typically moves a centre by 0.1 eV, or by 0.3 for an early metal's d and 0.7 for a metal's p."}, "notes": ["Our DFT code projects the states on free atoms' orbitals, made orthogonal by Löwdin's method, and our own script averages over energy, so counts and shares are approximate.", "A shell's centre is the mean energy of the middle 80% of its filled states, over all its element's atoms, and its marks are the means around their 10% and 90% points. Its count includes its share of the bonds, so a formally empty shell has one too.", "Energies are from the Fermi level, and states are counted down to −12 eV, or −17 for La 5d, Al 3p, Ge 4s and Ge 4p. A shell may have gaps between its marks, so its centre is a mean and needn't be a level. Weight in a distant band can pull a mark far out, and the centre too.", "Densities of states are of both spins, and are converged to about 5%, except beside narrow peaks and in dips. Those at the Fermi level are averaged over about 0.1 eV, so beside a steep edge they take in its tail.", "The rest of the states lies in shells that aren't named, such as most elements' outer s, or in no orbital, as between the atoms. Most metals' empty p shells aren't projected on, so their neighbours' counts and shares take in part of that weight.", "The d shell of La is wide enough to take in part of the neighbours' states, so its weight in the filled states and at the Fermi level can be too high.", "The f shell of La is empty in the free atom, so its count is mixed in from other states, and its weight in the filled states and at the Fermi level depends much on the projection."], "caution": "The crystal's structure or ground state is in some doubt; see the notes after the results.", "structure": {"cell": {"a": 10.604, "b": 5.965, "c": 8.025, "beta": 104.54}, "sites": [["La", "8f", 0.1468, 0.1268, 0.1472], ["Al", "4e", 0, 0.6448, 0.25], ["Ge", "8f", 0.1329, 0.3733, 0.4975]], "relaxed_in": "r²SCAN", "starting_structure": "a calculated one, made by putting other elements into a structure from the Materials Project or the Crystallography Open Database and relaxing it with the learned potential PET-OMat"}, "values": {"filled_shells": {"La 5d": {"electrons_per_atom": 2.2, "centre_eV": -2.02, "lower_mark_eV": -7.1, "upper_mark_eV": -0.3}, "La 4f": {"electrons_per_atom": 0.2, "centre_eV": -1.5, "lower_mark_eV": -4.9, "upper_mark_eV": -0.2}, "Al 3p": {"electrons_per_atom": 1.9, "centre_eV": -3.16, "lower_mark_eV": -8.8, "upper_mark_eV": -0.7}, "Ge 4s": {"electrons_per_atom": 1.3, "centre_eV": -8.29, "lower_mark_eV": -9.8, "upper_mark_eV": -4.2}, "Ge 4p": {"electrons_per_atom": 2.8, "centre_eV": -2.39, "lower_mark_eV": -5.6, "upper_mark_eV": -0.8}}, "states_at_the_fermi_level_per_eV_per_atom": 0.49, "mean_states_per_eV_per_atom_in_ranges_from_the_fermi_level": {"−1.5 to 0 eV": 0.63, "−0.3 to 0 eV": 0.55, "0 to 0.3 eV": 0.39, "0 to 1.5 eV": 0.58}, "shares_at_the_fermi_level_percent": {"La 5d": 59, "Ge 4p": 18, "Al 3p": 8, "La 4f": 5, "Ge 4s": 2, "the rest": 7}, "states_at_the_fermi_level_per_eV_per_atom_of_its_element": {"La 5d": 0.72, "La 4f": 0.066, "Al 3p": 0.19, "Ge 4s": 0.029, "Ge 4p": 0.22}}, "ground_state": {"method": "r²SCAN", "program": "our DFT code", "energy_above_hull_meV_per_atom": 58, "magnetic_order": "ferromagnetic"}, "notes_on_the_results": {"notes": ["Within 1.5 eV of the Fermi level the density of states, per eV and atom and averaged over about 0.1 eV, is highest (0.99) at the upper end of that range. Within 1.5 eV of the Fermi level it is lowest (0.37) at +0.60 eV.", "The remaining notes are on the crystal's structure and ground state.", "Learned potentials relaxed some other structures of this formula and put them higher, and DFT didn't calculate them, so one may still be lower.", "DFT often gives a metal weak moments that the real one lacks, so this one's may not be real."]}, "run_times": {"this_property": ["Our DFT code, r²SCAN single point with density of states (10 atoms, 245 k-points, 1,521-point k-mesh for the density of states, spin-polarised): 1.8 min on 16 vCPUs (AMD EPYC)."]}}